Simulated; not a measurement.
{"series": "cyclo[C(CH2CH3)CH2CHCHCHCH]* → PhEt* + H* (PhEt is ethylbenzene, C8H10), on the clean faces of conductors", "what_changes": "the face", "about": "These values are gathered from the members' own records, and the series may have further members that aren't given here. A pair of members is compared in the methods that have both. The methods disagree on it if two put it in opposite orders, each by more than any stated margin, and it's otherwise too close to tell if one is within that margin. Signs are counted likewise. A percentage is null where the mean size is within the margin. Agreement between methods doesn't show that they're right.", "quantities": [{"quantity": "the reaction's energy, in eV", "methods_and_checks": ["Plane-wave PAW DFT. rev-vdW-DF2 made the structures and vibrations, from starts that learned potentials proposed, and r²SCAN+rVV10, optB88-vdW and RPBE are single points on those structures. optB88-vdW is close kin to rev-vdW-DF2, so their agreement shows little, and RPBE has no dispersion, so it binds large fragments too weakly. A star marks what is adsorbed. Each fragment is alone in its cell on a clean face, where a film that grows is crowded and rough. Energies are electronic, with no zero-point energy unless they say so. Against 9 binding energies of H, O and small molecules on Ru, Rh and Ir, derived from measurements, the mean absolute error was 0.33 eV (29% of the mean size) in rev-vdW-DF2, 0.49 (43%) in r²SCAN+rVV10, 0.33 (29%) in optB88-vdW and 0.29 (25%) in RPBE. In rev-vdW-DF2, all of them were too strong. RPBE's error is mostly that of NH₃ and two alkanes, which it binds too weakly or not at all. In rev-vdW-DF2, 7 differences between them of over 0.2 eV (0.61 on average) were 25% off, and 100% had the right sign. So rev-vdW-DF2 missed our pass mark (0.2 eV and 25%, with differences under 50% off and 85% right in sign). Trends between faces are barely tested. No measured case had a halogen, a precursor or a large ligand, or was on Mo or a compound."], "members": [{"member": "Mo(110)", "rev-vdW-DF2": -0.95, "r²SCAN+rVV10": -1.0, "optB88-vdW": -0.99, "RPBE": -1.03}, {"member": "Mo(111)", "rev-vdW-DF2": -0.51, "r²SCAN+rVV10": -0.67, "optB88-vdW": -0.45, "RPBE": -0.31}, {"member": "Mo(321)", "rev-vdW-DF2": -0.77, "r²SCAN+rVV10": -0.84, "optB88-vdW": -0.75, "RPBE": -0.74}, {"member": "Ru(0001)", "rev-vdW-DF2": -0.67, "r²SCAN+rVV10": -0.73, "optB88-vdW": -0.59, "RPBE": -0.73}, {"member": "Ru(10-11)", "rev-vdW-DF2": -0.78, "r²SCAN+rVV10": -0.87, "optB88-vdW": -0.66, "RPBE": -0.68}, {"member": "Ru(10-15)", "rev-vdW-DF2": -0.52, "r²SCAN+rVV10": -0.59, "optB88-vdW": -0.48, "RPBE": -0.41}], "agreement": {"margin": 0.05, "all methods but RPBE": {"on_each_member's_sign": {"agree": 6, "disagree": 0}, "on_each_pair's_order": {"agree": 13, "disagree": 0, "too_close_to_tell": 2}}, "all methods": {"on_each_member's_sign": {"agree": 6, "disagree": 0}, "on_each_pair's_order": {"agree": 11, "disagree": 1, "too_close_to_tell": 3}}, "r²SCAN+rVV10 against rev-vdW-DF2": {"on_each_member's_sign": {"agree": 6, "disagree": 0}, "on_each_pair's_order": {"agree": 13, "disagree": 0, "too_close_to_tell": 2}, "mean_difference": -0.0833, "mean_absolute_difference_as_percent_of_the_mean_size": 11.9, "mean_absolute_difference_in_changes_between_members_as_percent_of_their_mean_size": 20.8}, "optB88-vdW against rev-vdW-DF2": {"on_each_member's_sign": {"agree": 6, "disagree": 0}, "on_each_pair's_order": {"agree": 13, "disagree": 0, "too_close_to_tell": 2}, "mean_difference": 0.0467, "mean_absolute_difference_as_percent_of_the_mean_size": 8.6, "mean_absolute_difference_in_changes_between_members_as_percent_of_their_mean_size": 32.5}, "RPBE against rev-vdW-DF2": {"on_each_member's_sign": {"agree": 6, "disagree": 0}, "on_each_pair's_order": {"agree": 11, "disagree": 0, "too_close_to_tell": 4}, "mean_difference": 0.05, "mean_absolute_difference_as_percent_of_the_mean_size": 13.8, "mean_absolute_difference_in_changes_between_members_as_percent_of_their_mean_size": 64.3}}}, {"quantity": "the barrier, as the rise from the reactants to the highest of them, the top and the products, in eV", "methods_and_checks": ["Plane-wave PAW DFT. rev-vdW-DF2 made the structures and vibrations, from starts that learned potentials proposed, and r²SCAN+rVV10, optB88-vdW and RPBE are single points on those structures. optB88-vdW is close kin to rev-vdW-DF2, so their agreement shows little, and RPBE has no dispersion, so it binds large fragments too weakly. A star marks what is adsorbed. Each fragment is alone in its cell on a clean face, where a film that grows is crowded and rough. Energies are electronic, with no zero-point energy unless they say so. Against 15 barriers of small molecules on Ru, Rh, Ir and NiAl, derived from measurements (three are those of functionals that match molecular beams, one of them RPBE), the mean absolute error was 0.41 eV (46% of the mean size) in rev-vdW-DF2, 0.50 (55%) in r²SCAN+rVV10, 0.35 (39%) in optB88-vdW and 0.16 (18%) in RPBE. On average rev-vdW-DF2 put the 7 from the gas 0.56 eV (77%) too low, the 5 splittings on the surface 0.29 eV (31%) too low and the 3 recombinations 0.28 eV (22%) too high. In rev-vdW-DF2, 29 differences between them of over 0.2 eV (0.87 on average) were 58% off, and 86% had the right sign. So rev-vdW-DF2 missed our pass mark (0.2 eV and 25%, with differences under 50% off and 85% right in sign). RPBE met it. Trends between faces are barely tested. No measured case had a halogen, a precursor or a large ligand, or was on Mo or a silicide."], "members": [{"member": "Mo(110)", "rev-vdW-DF2": 0.07, "r²SCAN+rVV10": 0.07, "optB88-vdW": 0.1, "RPBE": 0.09}, {"member": "Mo(111)", "rev-vdW-DF2": 0.32, "r²SCAN+rVV10": 0.25, "optB88-vdW": 0.39, "RPBE": 0.49}, {"member": "Mo(321)", "rev-vdW-DF2": 0.24, "r²SCAN+rVV10": 0.29, "optB88-vdW": 0.25, "RPBE": 0.28}, {"member": "Ru(0001)", "rev-vdW-DF2": 0.46, "r²SCAN+rVV10": 0.51, "optB88-vdW": 0.51, "RPBE": 0.39}, {"member": "Ru(10-11)", "rev-vdW-DF2": 0.27, "r²SCAN+rVV10": 0.29, "optB88-vdW": 0.34, "RPBE": 0.23}, {"member": "Ru(10-15)", "rev-vdW-DF2": 0.47, "r²SCAN+rVV10": 0.52, "optB88-vdW": 0.51, "RPBE": 0.44}], "agreement": {"margin": 0.05, "all methods but RPBE": {"on_each_member's_sign": {"agree": 6, "disagree": 0}, "on_each_pair's_order": {"agree": 11, "disagree": 0, "too_close_to_tell": 4}}, "all methods": {"on_each_member's_sign": {"agree": 6, "disagree": 0}, "on_each_pair's_order": {"agree": 9, "disagree": 1, "too_close_to_tell": 5}}, "r²SCAN+rVV10 against rev-vdW-DF2": {"on_each_member's_sign": {"agree": 6, "disagree": 0}, "on_each_pair's_order": {"agree": 11, "disagree": 0, "too_close_to_tell": 4}, "mean_difference": 0.0167, "mean_absolute_difference_as_percent_of_the_mean_size": 13.1, "mean_absolute_difference_in_changes_between_members_as_percent_of_their_mean_size": 28.8}, "optB88-vdW against rev-vdW-DF2": {"on_each_member's_sign": {"agree": 6, "disagree": 0}, "on_each_pair's_order": {"agree": 12, "disagree": 0, "too_close_to_tell": 3}, "mean_difference": 0.045, "mean_absolute_difference_as_percent_of_the_mean_size": 14.8, "mean_absolute_difference_in_changes_between_members_as_percent_of_their_mean_size": 15.9}, "RPBE against rev-vdW-DF2": {"on_each_member's_sign": {"agree": 6, "disagree": 0}, "on_each_pair's_order": {"agree": 10, "disagree": 1, "too_close_to_tell": 4}, "mean_difference": 0.015, "mean_absolute_difference_as_percent_of_the_mean_size": 20.2, "mean_absolute_difference_in_changes_between_members_as_percent_of_their_mean_size": 55.0}}}]}